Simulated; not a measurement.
{"material": "monolayer GeS on 1T-TaSe₂", "family": "contacts to monolayer semiconductors", "design": {"channel": "GeS", "contact": "1T-TaSe2", "face": null}, "system": "monolayer GeS on 1T-TaSe₂", "channel": "GeS", "contact": "1T-TaSe₂", "contact_structure": "1T", "contact_face": "(0001)", "method": "One unstrained sheet on a slab of the contact, relaxed in r²SCAN+rVV10 by our DFT code, with 0.1 eV of Gaussian smearing, from a structure that the learned potential PET-MAD had chosen and relaxed. The Fermi level and the electrostatic potential are from r²SCAN+rVV10 single points in our DFT code. The work of separation is from r²SCAN+rVV10 single points on the whole and its two parts, in our DFT code. The free sheet's HSE06 band edges, from our DFT code, with corrections for spin–orbit coupling and the k-mesh from r²SCAN+rVV10 in VASP 6.6.1 (our patched build), are placed by the electrostatic potential at the sheet's innermost atoms. The values are the cells' weighted mean. The contact's top face has distorted and its underside hasn't, so the change in the vacuum level is counted from that top face, with the sheet removed and the contact's atoms left in place. That face's work function is from a single point on each bare slab, in r²SCAN+rVV10 in our DFT code, and wasn't checked against experiment.", "check_against_measurements": {"summary": "Against published spectra of 18 monolayers on clean conductors (such as those of Bruix et al.), hole barriers were 0.20 eV off (root mean square, and 0.64 at worst), and the change from one channel to another 0.13 eV off, while three monolayer transistors' electron barriers (Xing et al. and Liu et al.) were 0.16 to 0.63 eV under the calculated ones. The change from one contact to another is much less sure: in those spectra it was 0.23 eV off, no better than predicting no change (0.20), and in devices, mostly of thicker flakes that were calculated as one sheet, it was 0.34 eV off against 0.42, a gain that rests on one laboratory's series, with only 5 of 14 large calculated changes measured at half their size or more. One more measured contact gave no result, as its relaxation didn't settle. A later comparison, with one spectrum each of MoSSe, WSSe, PtTe₂, phosphorene, arsenene and PbI₂ (such as that of Sakano et al.), was worse: their hole barriers were 0.38 eV off (0.73 for phosphorene), and a change of channel 0.41 eV, against 0.73 for predicting none. Beyond those, only the dichalcogenides of Mo and W, PtSe₂, InSe and GaSe were compared. The other properties, the metallic compounds and most of the other contacts weren't.", "properties": {"electron barrier": {"bar": "missed, with an error of 0.23 eV in a change of contact in spectra, against 0.20 for predicting no change, though it met the bar in devices and, over all the spectra, for a change of channel", "least_change_taken_as_resolved": "0.45 eV"}, "hole barrier": {"bar": "missed, with an error of 0.23 eV in a change of contact in spectra, against 0.20 for predicting no change, though it met the bar in devices and, over all the spectra, for a change of channel", "least_change_taken_as_resolved": "0.45 eV"}}, "failed": {"a barrier's change between two contacts, against spectra": "an error in a change of 0.23 eV, against a bar of 0.40 and 0.20 for predicting no change, though it beat that against devices"}}, "limits": "This is an ideal, clean and static contact to an undoped sheet, unlike a metal that is evaporated straight onto one. The free sheet's edges are moved rigidly, which leaves out the contact's screening of the gap and the mixing of their states. Barriers read from transistors can be far lower. Only pure Fe, Co and Ni have spin, and no charge density wave is looked for, though a contact's free top layer can relax into one. The sheet can shift one thin slab's work function by up to about 0.3 eV.", "definitions": "The electron barrier is the sheet's conduction edge less the Fermi level, and the hole barrier the Fermi level less its valence edge. The spacing is between the two facing planes of atoms. Each element of the sheet's lower face counts as a plane of its own, and the spacing is to the mean height of whichever lies lower. The work of separation parts the two without letting either relax.", "free_sheet": {"structure": "puckered", "lattice_A": [3.532, 4.607], "ionisation_energy_eV": 5.555, "electron_affinity_eV": 3.155}, "values": {"electron_barrier_eV": 1.747, "hole_barrier_eV": 0.652, "work_function_of_slab_underside_eV": 4.83, "work_function_of_bare_top_face_eV": 5.01, "vacuum_level_change_on_adding_sheet_eV": -0.076, "rigid_work_of_separation_J_per_m2": 0.319, "spacing_between_outer_planes_A": 3.183}, "cells": [{"contact_thickness": "2 layers", "contact_strains": [0.0172, 0.0133], "area_A2": 65.09, "weight": 0.33, "values": {"electron_barrier_eV": 1.797, "hole_barrier_eV": 0.602, "work_function_of_slab_underside_eV": 4.847, "work_function_of_bare_top_face_eV": 5.085, "vacuum_level_change_on_adding_sheet_eV": -0.1, "rigid_work_of_separation_J_per_m2": 0.336, "spacing_between_outer_planes_A": 3.117}, "largest_force_eV_per_A": 0.028, "structure_from_learned_potential": {"cell_A": [[3.532, 0.0, 0.0], [0.0, 18.427, 0.0], [0.0, 0.0, 29.676]], "symbols": ["Ge", "Ge", "S", "S", "Ge", "Ge", "S", "S", "Ge", "Ge", "S", "S", "Ge", "Ge", "S", "S", "Se", "Se", "Se", "Se", "Se", "Se", "Ta", "Ta", "Ta", "Ta", "Ta", "Ta", "Se", "Se", "Se", "Se", "Se", "Se", "Se", "Se", "Se", "Se", "Se", "Se", "Ta", "Ta", "Ta", "Ta", "Ta", "Ta", "Se", "Se", "Se", "Se", "Se", "Se"], "positions_A": [[1.795, 12.149, 19.803], [3.554, 14.472, 22.433], [1.79, 12.863, 22.108], [3.553, 15.166, 20.127], [1.788, 16.783, 19.829], [3.548, 19.03, 22.548], [1.783, 17.438, 22.162], [3.548, 19.822, 20.277], [1.783, 21.447, 20.062], [3.551, 23.698, 22.676], [1.785, 22.077, 22.399], [3.556, 24.295, 20.338], [1.792, 25.881, 19.911], [3.557, 28.326, 22.438], [1.792, 26.709, 22.168], [3.559, 28.957, 20.118], [1.78, 15.373, 16.587], [0.014, 12.293, 16.585], [1.775, 9.238, 16.624], [0.01, 6.176, 16.601], [1.782, 3.078, 16.594], [0.012, 0.002, 16.613], [3.545, 14.338, 14.99], [1.78, 11.244, 14.986], [3.537, 8.254, 14.998], [1.775, 5.14, 15.009], [3.55, 2.026, 15.001], [1.776, 17.444, 14.986], [1.78, 13.312, 13.392], [3.547, 10.249, 13.364], [1.775, 7.182, 13.414], [3.544, 4.102, 13.416], [1.783, 1.036, 13.375], [3.545, 16.389, 13.396], [1.766, 15.356, 10.212], [0.0, 12.285, 10.212], [1.766, 9.213, 10.212], [0.0, 6.142, 10.212], [1.766, 3.071, 10.212], [0.0, 0.0, 10.212], [3.532, 14.332, 8.605], [1.766, 11.261, 8.605], [3.532, 8.19, 8.605], [1.766, 5.119, 8.605], [3.532, 2.047, 8.605], [1.766, 17.403, 8.605], [1.766, 13.308, 7.0], [3.532, 10.237, 7.0], [1.766, 7.166, 7.0], [3.532, 4.095, 7.0], [1.766, 1.024, 7.0], [3.532, 16.379, 7.0]]}, "structure_after_dft": {"cell_A": [[3.532, 0.0, 0.0], [0.0, 18.427, 0.0], [0.0, 0.0, 29.676]], "symbols": ["Ge", "Ge", "S", "S", "Ge", "Ge", "S", "S", "Ge", "Ge", "S", "S", "Ge", "Ge", "S", "S", "Se", "Se", "Se", "Se", "Se", "Se", "Ta", "Ta", "Ta", "Ta", "Ta", "Ta", "Se", "Se", "Se", "Se", "Se", "Se", "Se", "Se", "Se", "Se", "Se", "Se", "Ta", "Ta", "Ta", "Ta", "Ta", "Ta", "Se", "Se", "Se", "Se", "Se", "Se"], "positions_A": [[1.775, 12.147, 19.546], [3.542, 14.464, 22.193], [1.776, 12.865, 21.863], [3.542, 15.198, 19.901], [1.775, 16.822, 19.656], [3.543, 19.064, 22.326], [1.776, 17.465, 21.983], [3.543, 19.866, 20.049], [1.777, 21.499, 19.881], [3.543, 23.631, 22.596], [1.777, 22.031, 22.271], [3.543, 24.287, 20.278], [1.777, 25.86, 19.848], [3.542, 28.396, 22.221], [1.776, 26.767, 22.067], [3.542, 28.948, 19.862], [1.771, 15.284, 16.664], [0.004, 12.212, 16.422], [1.771, 9.094, 16.691], [0.004, 6.106, 16.733], [1.77, 2.977, 16.476], [0.006, -0.187, 16.708], [3.537, 14.516, 14.97], [1.77, 10.937, 14.985], [3.538, 8.132, 15.02], [1.77, 5.31, 15.043], [3.536, 1.696, 15.042], [1.772, 17.348, 14.998], [1.771, 13.246, 13.526], [3.536, 10.139, 13.304], [1.771, 7.161, 13.347], [3.536, 4.03, 13.608], [1.77, 0.959, 13.331], [3.538, 16.397, 13.31], [1.766, 15.356, 10.37], [0.0, 12.285, 10.37], [1.766, 9.213, 10.37], [0.0, 6.142, 10.37], [1.766, 3.071, 10.37], [0.0, 0.0, 10.37], [3.532, 14.332, 8.763], [1.766, 11.261, 8.763], [3.532, 8.19, 8.763], [1.766, 5.119, 8.763], [3.532, 2.047, 8.763], [1.766, 17.403, 8.763], [1.766, 13.308, 7.149], [3.532, 10.237, 7.149], [1.766, 7.166, 7.149], [3.532, 4.095, 7.149], [1.766, 1.024, 7.149], [3.532, 16.379, 7.149]]}}, {"contact_thickness": "2 layers", "contact_strains": [0.0265, -0.0415], "area_A2": 113.91, "weight": 0.67, "values": {"electron_barrier_eV": 1.723, "hole_barrier_eV": 0.677, "work_function_of_slab_underside_eV": 4.822, "work_function_of_bare_top_face_eV": 4.973, "vacuum_level_change_on_adding_sheet_eV": -0.064, "rigid_work_of_separation_J_per_m2": 0.31, "spacing_between_outer_planes_A": 3.215}, "largest_force_eV_per_A": 0.031, "structure_from_learned_potential": {"cell_A": [[3.532, 4.607, 0.0], [-14.13, 13.82, 0.0], [0.0, 0.0, 29.779]], "symbols": ["Ge", "Ge", "S", "S", "Ge", "Ge", "S", "S", "Ge", "Ge", "S", "S", "Ge", "Ge", "S", "S", "Ge", "Ge", "S", "S", "Ge", "Ge", "S", "S", "Ge", "Ge", "S", "S", "Se", "Se", "Se", "Se", "Se", "Se", "Se", "Se", "Se", "Se", "Se", "Ta", "Ta", "Ta", "Ta", "Ta", "Ta", "Ta", "Ta", "Ta", "Ta", "Ta", "Se", "Se", "Se", "Se", "Se", "Se", "Se", "Se", "Se", "Se", "Se", "Se", "Se", "Se", "Se", "Se", "Se", "Se", "Se", "Se", "Se", "Se", "Ta", "Ta", "Ta", "Ta", "Ta", "Ta", "Ta", "Ta", "Ta", "Ta", "Ta", "Se", "Se", "Se", "Se", "Se", "Se", "Se", "Se", "Se", "Se", "Se"], "positions_A": [[-15.162, 25.307, 20.146], [-13.418, 27.632, 22.743], [-15.184, 26.024, 22.447], [-13.424, 28.329, 20.433], [-11.672, 20.674, 20.126], [-9.908, 22.998, 22.746], [-11.667, 21.378, 22.433], [-9.907, 23.666, 20.436], [-11.671, 25.278, 20.116], [-9.9, 27.593, 22.765], [-11.671, 25.999, 22.42], [-9.897, 28.267, 20.461], [-8.135, 16.113, 20.194], [-6.353, 18.414, 22.779], [-8.131, 16.811, 22.504], [-6.36, 19.085, 20.464], [-8.122, 20.693, 20.122], [-6.376, 23.029, 22.765], [-8.128, 21.405, 22.433], [-6.355, 23.687, 20.448], [-4.602, 11.503, 20.125], [-2.832, 13.809, 22.748], [-4.598, 12.196, 22.443], [-2.827, 14.473, 20.434], [-4.602, 16.079, 20.141], [-2.836, 18.404, 22.768], [-4.598, 16.791, 22.449], [-2.847, 19.089, 20.461], [0.549, 6.597, 16.762], [0.158, 3.213, 16.862], [-0.175, -0.066, 16.784], [-2.408, 8.741, 16.796], [-2.661, 5.428, 16.7], [-5.229, 10.817, 16.716], [-5.612, 7.427, 16.86], [-8.203, 12.844, 16.823], [-8.524, 9.562, 16.757], [-11.005, 15.039, 16.714], [-11.335, 11.597, 16.763], [-1.352, 7.132, 15.152], [-1.765, 3.588, 15.143], [1.266, 4.633, 15.124], [-4.485, 8.881, 15.128], [-4.733, 5.67, 15.127], [-7.233, 11.111, 15.138], [-7.465, 7.895, 15.143], [-10.175, 13.196, 15.127], [-7.062, 14.261, 15.108], [1.075, 1.474, 15.139], [-9.691, 16.755, 15.158], [-0.603, 5.182, 13.501], [-0.95, 1.74, 13.56], [2.344, 3.024, 13.509], [-3.428, 7.223, 13.517], [-3.741, 3.944, 13.438], [-6.34, 9.355, 13.411], [-3.191, 10.572, 13.554], [-9.288, 11.362, 13.559], [-6.007, 12.646, 13.477], [-12.108, 13.566, 13.418], [-8.964, 14.8, 13.512], [0.642, 6.701, 10.293], [0.321, 3.35, 10.293], [0.0, 0.0, 10.293], [-2.248, 8.795, 10.293], [-2.569, 5.444, 10.293], [-5.138, 10.889, 10.293], [-5.459, 7.538, 10.293], [-8.028, 12.982, 10.293], [-8.35, 9.632, 10.293], [-10.919, 15.076, 10.293], [-11.24, 11.726, 10.293], [-1.392, 6.98, 8.648], [-1.713, 3.63, 8.648], [1.499, 4.886, 8.648], [-4.282, 9.074, 8.648], [-4.603, 5.724, 8.648], [-7.172, 11.168, 8.648], [-7.493, 7.817, 8.648], [-10.062, 13.262, 8.648], [-6.851, 14.518, 8.648], [1.178, 1.536, 8.648], [-9.741, 16.612, 8.648], [-0.535, 5.165, 7.0], [-0.856, 1.815, 7.0], [2.355, 3.071, 7.0], [-3.425, 7.259, 7.0], [-3.747, 3.909, 7.0], [-6.316, 9.353, 7.0], [-3.104, 10.609, 7.0], [-9.206, 11.447, 7.0], [-5.994, 12.703, 7.0], [-12.096, 13.541, 7.0], [-8.885, 14.797, 7.0]]}, "structure_after_dft": {"cell_A": [[3.532, 4.607, 0.0], [-14.13, 13.82, 0.0], [0.0, 0.0, 29.779]], "symbols": ["Ge", "Ge", "S", "S", "Ge", "Ge", "S", "S", "Ge", "Ge", "S", "S", "Ge", "Ge", "S", "S", "Ge", "Ge", "S", "S", "Ge", "Ge", "S", "S", "Ge", "Ge", "S", "S", "Se", "Se", "Se", "Se", "Se", "Se", "Se", "Se", "Se", "Se", "Se", "Ta", "Ta", "Ta", "Ta", "Ta", "Ta", "Ta", "Ta", "Ta", "Ta", "Ta", "Se", "Se", "Se", "Se", "Se", "Se", "Se", "Se", "Se", "Se", "Se", "Se", "Se", "Se", "Se", "Se", "Se", "Se", "Se", "Se", "Se", "Se", "Ta", "Ta", "Ta", "Ta", "Ta", "Ta", "Ta", "Ta", "Ta", "Ta", "Ta", "Se", "Se", "Se", "Se", "Se", "Se", "Se", "Se", "Se", "Se", "Se"], "positions_A": [[-15.139, 25.296, 20.009], [-13.41, 27.621, 22.575], [-15.18, 26.018, 22.308], [-13.414, 28.332, 20.261], [-11.701, 20.65, 19.999], [-9.922, 22.958, 22.583], [-11.677, 21.327, 22.318], [-9.923, 23.619, 20.267], [-11.681, 25.246, 19.981], [-9.903, 27.548, 22.631], [-11.68, 25.971, 22.287], [-9.897, 28.237, 20.33], [-8.15, 16.111, 20.061], [-6.357, 18.39, 22.592], [-8.138, 16.784, 22.377], [-6.368, 19.07, 20.272], [-8.136, 20.688, 19.973], [-6.38, 23.008, 22.603], [-8.128, 21.384, 22.293], [-6.362, 23.678, 20.277], [-4.593, 11.511, 19.971], [-2.827, 13.805, 22.554], [-4.595, 12.185, 22.291], [-2.816, 14.46, 20.234], [-4.609, 16.057, 19.984], [-2.845, 18.382, 22.582], [-4.605, 16.762, 22.296], [-2.863, 19.07, 20.271], [0.526, 6.604, 16.76], [0.144, 3.222, 16.86], [-0.197, -0.089, 16.82], [-2.454, 8.683, 16.837], [-2.725, 5.404, 16.753], [-5.262, 10.799, 16.71], [-5.674, 7.414, 16.827], [-8.222, 12.875, 16.808], [-8.537, 9.577, 16.768], [-11.048, 15.003, 16.716], [-11.381, 11.605, 16.745], [-1.405, 7.057, 15.167], [-1.772, 3.655, 15.169], [1.292, 4.666, 15.126], [-4.477, 8.851, 15.124], [-4.797, 5.578, 15.136], [-7.238, 11.169, 15.134], [-7.564, 7.898, 15.139], [-10.186, 13.174, 15.106], [-7.039, 14.32, 15.087], [1.023, 1.45, 15.139], [-9.789, 16.702, 15.154], [-0.607, 5.166, 13.484], [-0.979, 1.762, 13.562], [2.294, 3.014, 13.494], [-3.481, 7.176, 13.524], [-3.777, 3.906, 13.459], [-6.369, 9.338, 13.44], [-3.232, 10.554, 13.558], [-9.289, 11.377, 13.515], [-6.036, 12.664, 13.433], [-12.152, 13.541, 13.439], [-8.988, 14.788, 13.496], [0.642, 6.701, 10.438], [0.321, 3.35, 10.438], [0.0, 0.0, 10.438], [-2.248, 8.795, 10.438], [-2.569, 5.444, 10.438], [-5.138, 10.889, 10.438], [-5.459, 7.538, 10.438], [-8.028, 12.982, 10.438], [-8.35, 9.632, 10.438], [-10.919, 15.076, 10.438], [-11.24, 11.726, 10.438], [-1.392, 6.98, 8.795], [-1.713, 3.63, 8.795], [1.499, 4.886, 8.795], [-4.282, 9.074, 8.795], [-4.603, 5.724, 8.795], [-7.172, 11.168, 8.795], [-7.493, 7.817, 8.795], [-10.062, 13.262, 8.795], [-6.851, 14.518, 8.795], [1.178, 1.536, 8.795], [-9.741, 16.612, 8.795], [-0.535, 5.165, 7.143], [-0.856, 1.815, 7.143], [2.355, 3.071, 7.143], [-3.425, 7.259, 7.143], [-3.747, 3.909, 7.143], [-6.316, 9.353, 7.143], [-3.104, 10.609, 7.143], [-9.206, 11.447, 7.143], [-5.994, 12.703, 7.143], [-12.096, 13.541, 7.143], [-8.885, 14.797, 7.143]]}}], "notes_on_the_results": {"notes": ["in the first cell, the contact's top layer has distorted, by up to 0.28 Å, as in a charge density wave that fits this cell or by the sheet's pull, while the slab's bottom was held flat, so the barriers include any change that this makes in the contact", "in the second cell, the contact's top layer has distorted, by up to 0.18 Å, as in a charge density wave that fits this cell or by the sheet's pull, while the slab's bottom was held flat, so the barriers include any change that this makes in the contact"]}, "run_times": ["starting structure from the learned potential PET-MAD, 2 runs (52 to 94 atoms): 34 to 74 s each on 16 vCPUs (AMD EPYC).", "r²SCAN+rVV10 relaxation in our DFT code, 2 runs (52 to 94 atoms): 2,165 to 2,312 s each on 16 vCPUs (AMD EPYC, Intel Xeon).", "r²SCAN+rVV10 single point in our DFT code (52 atoms): 140 s on 16 vCPUs (Intel Xeon).", "r²SCAN+rVV10 single points on the whole and its two parts in our DFT code, 2 runs (52 to 94 atoms): 316 to 382 s each on 16 vCPUs (AMD EPYC, Intel Xeon).", "r²SCAN+rVV10 single point in our DFT code (94 atoms): 104 s on 60 vCPUs (AMD EPYC).", "single point in r²SCAN+rVV10, in our DFT code (36 atoms): 146 s on 8 vCPUs (Intel Xeon).", "single point in r²SCAN+rVV10, in our DFT code (66 atoms): 393 s on 16 vCPUs (Intel Xeon)."]}